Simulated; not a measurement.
{"formula": "ZrCo4Ge6", "space_group": "I-42m", "property": "electric field gradients and quadrupole couplings", "method": {"name": "r²SCAN", "program": "dft", "known_error": "In our tests on 74 crystals, none a known magnet or with a U, 83 quadrupole couplings lay typically 10% from the measured ones, but small ones can be far off, and in four salts with nearly degenerate d orbitals Fe's Mössbauer splittings were mostly 1.6 to 3 times too large."}, "notes": ["The gradients are for atoms at rest. Vzz is the tensor's principal value of largest size. A coupling is the size of eQVzz/h, for the isotope's tabulated quadrupole moment Q (Stone, IAEA, INDC(NDS)-0833, 2021). A site's number counts its element's sites in the structure's order.", "The gradients are those of the magnetic state, whose order, uneven filling of the orbitals or slight distortion can give a site a gradient or an asymmetry that the structure's symmetry forbids. Where it makes a site's atoms differ, the largest is given. An NQR line leaves out the hyperfine field of that order, which would split it.", "The remaining notes are on the crystal's structure and ground state.", "r²SCAN puts the magnetic metals Cr, Fe and Co too low in energy beside many of their compounds, so one that has been made can seem unstable, most of all where that element is among its competing phases."], "caution": "Some of these results are doubtful; see the notes after them.", "structure": {"cell": {"a": 6.156, "c": 8.518}, "sites": [["Zr", "2a", 0, 0, 0], ["Co", "8i", 0.184, 0.184, 0.4216], ["Ge", "4c", 0, 0.5, 0], ["Ge", "8i", 0.1655, 0.1655, 0.7037]], "relaxed_in": "r²SCAN", "starting_structure": "a calculated one from the Alexandria database"}, "values": {"sites": {"Zr": {"Vzz_1e21_V_per_m2": 8.64, "asymmetry": 0.0, "isotope": "91Zr", "quadrupole_coupling_size_MHz": 36.8, "highest_NQR_line_MHz": 11.0}, "Co": {"Vzz_1e21_V_per_m2": -2.82, "asymmetry": 0.15, "Vzz_axis": "at 60° to its shortest bond (to Ge)", "isotope": "59Co", "quadrupole_coupling_size_MHz": 28.7, "highest_NQR_line_MHz": 6.12}, "Ge1": {"Vzz_1e21_V_per_m2": 18.1, "asymmetry": 0.11, "isotope": "73Ge", "quadrupole_coupling_size_MHz": 85.5, "highest_NQR_line_MHz": 14.2}, "Ge2": {"Vzz_1e21_V_per_m2": -14.9, "asymmetry": 0.13, "isotope": "73Ge", "quadrupole_coupling_size_MHz": 70.8, "highest_NQR_line_MHz": 11.8}}}, "ground_state": {"method": "r²SCAN", "program": "dft", "energy_above_hull_meV_per_atom": 66, "magnetic_order": "ferromagnetic", "kind_of_order_is_decided_in_this_method": false}, "notes_on_the_results": {"notes": ["By Löwdin's projections, Co's d orbitals hold 8.05 electrons, and dxy + dx²−y² − (dxz + dyz)/2 − dz² is −0.11, with z along the axis of Vzz. These counts move charge from anions to cations, so they compare only between sites with like neighbours, and to about 0.03 electron. A positive imbalance makes Vzz more positive, but uneven p orbitals, which aren't counted, often outweigh it.", "At Zr, Ge1 and Ge2, a coarser mesh of k-points may change the gradient by up to a quarter, or by 0.04 × 10²¹ V/m² where it is small.", "The remaining notes are on the crystal's structure and ground state.", "The magnetic order is undecided, since the lowest states are too close to rank with confidence. DFT often gives a metal weak moments that the real one lacks, so this one's may not be real."]}, "run_times": {"this_property": ["r²SCAN single point with electric field gradients, 2 runs (11 atoms, spin-polarised): 43 s (8×8×8 k-mesh) and 81 s (1,152 k-points) on 16 vCPUs (AMD EPYC).", "r²SCAN single point (11 atoms, 8×8×8 k-mesh, spin-polarised): 48 s on 16 vCPUs (AMD EPYC).", "Together these used 46 vCPU-minutes."]}}